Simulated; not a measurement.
{"title": "an adsorbed TaBr taking Br from the terrace, and leaving as TaBr₂, on Ta(110) with 1 Br on the cell's terrace", "sort": "a metal adatom's uptake of a ligand, and its desorption", "process": "chemical etching, by neutral molecules or atoms in a vacuum, with no ions, light or solvent", "equation": "*TaBr + *Br → TaBr₂(g)", "notation": "A star marks an atom or group that is bound to the metal, and (g) one molecule in the gas. The adatom is written with every ligand that touches it, whether or not that also touches the terrace.", "surface": "Ta(110), with one Ta adatom as *TaBr, and 1 further Br on the terrace in each cell (0.8 per nm²). A learned potential relaxed 240 arrangements, and DFT 3 of the lowest that have just those ligands on the adatom, a further Br near it and a whole terrace. The lowest that kept those ligands and the terrace in DFT is used, and another form may be lower.", "series": [{"series": "A metal's adatom takes a ligand from the terrace and desorbs (the element that it takes: Br; the atoms of that element that it already has: 1; its other ligands, which are O atoms: 0; the atoms of that element on the cell's terrace: 1)", "what_changes": "the metal and its face", "here": "Ta on Ta(110)"}, {"series": "A metal's adatom takes a ligand from the terrace and desorbs (the metal and its face: Ta on Ta(110); the atoms of that element that it already has: 1; its other ligands, which are O atoms: 0; the atoms of that element on the cell's terrace: 1)", "what_changes": "the element that it takes", "here": "Br"}, {"series": "A metal's adatom takes a ligand from the terrace and desorbs (the metal and its face: Ta on Ta(110); the element that it takes: Br; its other ligands, which are O atoms: 0; the atoms of that element on the cell's terrace: 1)", "what_changes": "the atoms of that element that it already has", "here": 1}, {"series": "A metal's adatom takes a ligand from the terrace and desorbs (the metal and its face: Ta on Ta(110); the element that it takes: Br; the atoms of that element that it already has: 1; its other ligands, which are O atoms: 0)", "what_changes": "the atoms of that element on the cell's terrace", "here": 1}], "method": {"slab": "The slab was cut from the bulk crystal, with 4 atomic layers. The lowest 2 are held at the bulk's places. For this record DFT relaxed all but the 32 held atoms of the slab's 67 (Ta₆₅Br₂), in a periodic cell of 11.41 by 11.41 Å at 109° (1.23 nm²) that is 22.5 Å high.", "dft": "Plane-wave PAW DFT, with a cutoff of 510 eV (around which the plane waves fade out), a 3×3 mesh of k-points shifted from Γ by 0.5 and 0.5 of a step, Gaussian smearing of 0.2 eV and a dipole correction. Each gas is one molecule in a box, at the same cutoff. Structures were converged on r²SCAN+rVV10's own forces, to 0.03 eV/Å unless a doubt says otherwise, by our optimiser, in which a learned potential only chooses the next point. Each energy is then a single point with a search for lower electronic states, magnetic ones included. The values in rev-vdW-DF2 and RPBE are such single points on r²SCAN+rVV10's structures, and not those methods' own minima or saddles. RPBE has no dispersion term, so can put a state that dispersion binds, as it does a large adsorbed molecule, far too high.", "search": "Paths were searched with the potential PET-MAD (PET-MAD-S 1.6, learned from r²SCAN without spin), with D3(BJ) added. From 2 choices of reacting atoms it relaxed 80 poses with the bonds half made, tried to climb from 0 of them to saddles, and drove the bonds from 26 other starts, and found 0 paths. The choices were of these sorts: with Br pulled along the terrace; with Br pulled off the terrace. 2 of the lowest paths were then tried in DFT. The record gives the lowest, preferring those without side reactions. Each saddle has a negative curvature in DFT, and was followed down on both sides. A lower path, or another reaction altogether, may exist. Beside those counts, a second search from 20 new starts, with another learned potential, offered DFT two further paths. The path that is given came from it. A further search with the first potential set a terrace's Br down all around the group, and pulled it in from 8 places where it came to rest. DFT found no sound and clearly lower path from those. Lastly, a learned potential tried 244 hops, turns and uptakes, in search of a lower route, with any minima that the terrace's symmetry or an exchange of like atoms relates taken as one. DFT sized 2 routes, by a few steps of relaxation at new minima, and across the proposed modes of new saddles. DFT tried and failed to follow 1 route to a sound product.", "zero_point_terms": "They are harmonic, from the vibrations of 9 atoms at and around the reacting bonds, with all the others held.", "warnings": "The optimiser's points go through the program's interface for dynamics, which can warn of a trajectory's energy whenever the search jumps to an unrelated structure. A real change of electronic state at a given structure shows against its single point, and is then listed as a doubt."}, "known_errors": ["This sort of step hasn't been checked against measurements. In a related check of 14 measured bonds of H, O, Cl and I atoms to metals, r²SCAN+rVV10 overbound by a mean 12% (28% in the four with a halogen), where RPBE erred by 5%.", "In 25 such steps whose site and path were searched again, from other seeds and harder, the barrier moved by a mean 0.09 eV (16%). It fell by 0.1 to 0.2 eV in four, and rose by 0.1 to 0.5 eV in six. ", "Energies are electronic ones, extrapolated to no smearing, with no zero-point, thermal or entropy terms and no spin–orbit coupling. They hold for this slab and coverage, and the slab's size wasn't varied for this case.", "The adatom stands for one that a step edge, an ion or earlier etching has supplied, and the cost of making it isn't included. Real metals often etch through a thicker reacted layer, or as dimers and trimers, which weren't calculated."], "doubts": ["The leaving molecule has an open shell, for which semilocal DFT without spin–orbit coupling is less sure. That bears only on the energies to the gas."], "reacting_bonds": {"mechanism_searched": "The adatom binds one more Br, which may also stay bound to the terrace. The path ends at the adsorbed TaBr₂, if that has a minimum, and the desorption is then given only as an energy.", "bonds_to_form": ["Ta65–Br67"], "bonds_free_to_break_or_stay": ["Ta52–Br67", "Ta64–Br67", "Ta51–Br67", "Ta63–Br67"]}, "outcome": "Three saddles were found on the path. The step's largest rise is from the surface before the step to the products apart. At the path's end the new ligand is on 3 terrace atoms.", "values": [{"quantity": "barrier", "definition": "The energy of saddle 3 less that of the surface before the step. It's the path's largest rise from a minimum to a later saddle.", "eV": {"r²SCAN+rVV10": 0.69, "rev-vdW-DF2": 0.55, "RPBE": 0.54}, "agreement": "The slab's 2 methods with dispersion span 0.14 eV, or 20% of r²SCAN+rVV10's value.", "zero_point_term_to_add_eV": {"r²SCAN+rVV10": -0.01}}, {"quantity": "reverse barrier", "definition": "The energy of saddle 3 less that of the path's end. It's the largest such rise on the way back from the path's end, from a minimum that has the new bond, and before any clearly lower one that lacks it.", "eV": {"r²SCAN+rVV10": 0.35, "rev-vdW-DF2": 0.3, "RPBE": 0.27}, "agreement": "The slab's 2 methods with dispersion span 0.05 eV, or 14% of r²SCAN+rVV10's value.", "zero_point_term_to_add_eV": {"r²SCAN+rVV10": 0.0}}, {"quantity": "largest rise", "definition": "Each method's own largest rise from one state to a later one, between the reactants and the products, among the states that it calculated. In r²SCAN+rVV10 it's from the surface before the step to the products apart.", "eV": {"r²SCAN+rVV10": 6.53, "rev-vdW-DF2": 6.23, "RPBE": 4.7}, "agreement": "The slab's 2 methods with dispersion span 0.30 eV, or 5% of r²SCAN+rVV10's value.", "zero_point_term_to_add_eV": {"r²SCAN+rVV10": -0.04}}, {"quantity": "reaction energy", "definition": "The energy of the products apart less that of the surface before the step. It's negative where the step releases energy. The surface after was relaxed from this path's end, and may not be in its lowest form.", "eV": {"r²SCAN+rVV10": 6.53, "rev-vdW-DF2": 6.23, "RPBE": 4.7}, "agreement": "The slab's 2 methods with dispersion agree on the sign, and span 0.30 eV, or 5% of r²SCAN+rVV10's value. RPBE, without dispersion, has the same sign as r²SCAN+rVV10.", "zero_point_term_to_add_eV": {"r²SCAN+rVV10": -0.04}}, {"quantity": "reaction energy before anything leaves", "definition": "The energy of the path's end less that of the surface before the step. The path's end may not be the adsorbed product's lowest form.", "eV": {"r²SCAN+rVV10": 0.34, "rev-vdW-DF2": 0.25, "RPBE": 0.28}, "agreement": "The slab's 2 methods with dispersion agree on the sign, and span 0.09 eV, or 26% of r²SCAN+rVV10's value. RPBE, without dispersion, has the same sign as r²SCAN+rVV10.", "zero_point_term_to_add_eV": {"r²SCAN+rVV10": 0.0}}, {"quantity": "desorption energy of what leaves", "definition": "The energy of the products apart less that of the path's end. It includes the surface's relaxation afterwards, and no barrier to it was searched for. The path's end may not be the adsorbed product's lowest form.", "eV": {"r²SCAN+rVV10": 6.19, "rev-vdW-DF2": 5.98, "RPBE": 4.42}, "agreement": "The slab's 2 methods with dispersion agree on the sign, and span 0.21 eV, or 3% of r²SCAN+rVV10's value. RPBE, without dispersion, has the same sign as r²SCAN+rVV10.", "zero_point_term_to_add_eV": {"r²SCAN+rVV10": -0.03}}], "rate_constants": {"about": "log₁₀ of rates in s⁻¹ over one saddle at one site, by harmonic transition-state theory. Each takes its method's energies, and r²SCAN+rVV10's quantum vibrations of the atoms that the zero-point terms cover, with those under 50 cm⁻¹ raised to that. The spread is that of the methods with dispersion. It isn't the whole error, since tunnelling, other paths, anharmonic motion and the other atoms' entropy are left out. None is given where a barrier is too low for the theory, or from a molecule that the method binds by under 3kT. They haven't been checked against measurements, and aren't rates of growth or etching.", "tables": [{"of": "From the surface before the step over saddle 3. The products lie above this saddle, so the whole step can be far slower.", "rates": [{"celsius": 25, "log10_per_second": {"r²SCAN+rVV10": 0.9, "rev-vdW-DF2": 3.2, "RPBE": 3.3}, "spread_in_decades": 2.3}, {"celsius": 250, "log10_per_second": {"r²SCAN+rVV10": 5.9, "rev-vdW-DF2": 7.2, "RPBE": 7.3}, "spread_in_decades": 1.3}, {"celsius": 600, "log10_per_second": {"r²SCAN+rVV10": 8.5, "rev-vdW-DF2": 9.3, "RPBE": 9.4}, "spread_in_decades": 0.8}]}, {"of": "Backwards from the path's end over saddle 3.", "rates": [{"celsius": 25, "log10_per_second": {"r²SCAN+rVV10": 6.4, "rev-vdW-DF2": 7.2, "RPBE": 7.8}, "spread_in_decades": 0.8}, {"celsius": 250, "log10_per_second": {"r²SCAN+rVV10": 8.9, "rev-vdW-DF2": 9.4, "RPBE": 9.8}, "spread_in_decades": 0.5}, {"celsius": 600, "log10_per_second": {"r²SCAN+rVV10": 10.3, "rev-vdW-DF2": 10.6, "RPBE": 10.8}, "spread_in_decades": 0.3}]}]}, "notes": ["A separate search found no form of the adsorbed product that lies more than 0.05 eV below the path's end in r²SCAN+rVV10.", "In rev-vdW-DF2 the atoms' moments differ much from r²SCAN+rVV10's in the surface before the step, saddle 1 and saddle 2.", "In RPBE the atoms' moments differ much from r²SCAN+rVV10's in the surface before the step, saddle 1 and saddle 2."], "states": {"about": "All of these are r²SCAN+rVV10's, unless a key names another method. An atom's number is its place in the cell, and a bonded neighbour is any atom within about 1.3 times the sum of the covalent radii, which at a saddle can be a mere contact. Energies count from the surface before the step, with any arriving gas far away. An imaginary wavenumber is from DFT's curvature along a direction that the optimiser's model gave, so its size is a lower limit. Atoms' moments are Hirshfeld's. Where a molecule has no bound empty level, its LUMO is a state of its box. A d band's centre is taken from 10 eV below the Fermi level to 5 eV above. The dipole is the whole cell's, and is positive where its positive end is on top.", "in_order": [{"state": "the surface before the step", "is": "a minimum", "energy_eV": 0.0, "lengths_Å": {"Ta65–Br67": 5.33, "Ta52–Br67": 2.67, "Ta64–Br67": 2.91, "Ta51–Br67": 3.21, "Ta63–Br67": 2.66}, "bonded_neighbours_Å": {"Ta51": "10 Ta at 2.79 to 3.32, Br67 3.21", "Ta52": "Br67 2.67, 10 Ta at 2.77 to 3.57", "Ta63": "Br67 2.66, 10 Ta at 2.77 to 3.57", "Ta64": "10 Ta at 2.78 to 3.28, Br67 2.91", "Ta65": "Ta49 2.54, Ta54 2.64, Ta50 2.78, Ta53 3.11, Br66 2.86", "Br67": "Ta63 2.66, Ta52 2.67, Ta64 2.91, Ta51 3.21"}, "bader_charges_e": {"Ta51": -0.05, "Ta52": 0.06, "Ta63": 0.06, "Ta64": 0.06, "Ta65": -0.06, "Br67": -0.66}, "moments_muB": {"cell": 0.63, "Ta51": -0.01, "Ta52": -0.01, "Ta63": -0.01, "Ta64": 0.01, "Ta65": 0.76, "Br67": 0.0}, "work_function_eV": 4.19, "d_band_centres_from_the_fermi_level_eV": {"Ta51": 0.61, "Ta52": 0.53, "Ta63": 0.52, "Ta64": 0.64, "Ta65": 0.63}, "dipole_e_Å": 0.57}, {"state": "the path's start", "is": "a minimum", "energy_eV": 0.0, "lengths_Å": {"Ta65–Br67": 5.33, "Ta52–Br67": 2.67, "Ta64–Br67": 2.91, "Ta51–Br67": 3.21, "Ta63–Br67": 2.66}}, {"state": "saddle 1", "is": "a saddle", "energy_eV": 0.56, "lengths_Å": {"Ta65–Br67": 4.17, "Ta52–Br67": 2.65, "Ta64–Br67": 2.63, "Ta51–Br67": 4.28, "Ta63–Br67": 3.65}, "angles_deg": {"Ta52–Br67–Ta65": 81, "Ta64–Br67–Ta65": 100, "Ta51–Br67–Ta65": 116, "Ta63–Br67–Ta65": 140}, "imaginary_wavenumber_per_cm": 65, "bonded_neighbours_Å": {"Ta51": "10 Ta at 2.75 to 3.32", "Ta52": "Br67 2.65, 10 Ta at 2.75 to 3.43", "Ta63": "10 Ta at 2.75 to 3.43", "Ta64": "Br67 2.63, 10 Ta at 2.72 to 3.33", "Ta65": "Ta49 2.56, Ta54 2.61, Ta50 2.74, Ta53 3.17, Br66 2.88", "Br67": "Ta64 2.63, Ta52 2.65"}, "bader_charges_e": {"Ta51": -0.17, "Ta52": 0.1, "Ta63": -0.08, "Ta64": 0.13, "Ta65": -0.04, "Br67": -0.65}, "moments_muB": {"cell": 0.57, "Ta51": -0.02, "Ta52": -0.03, "Ta63": -0.01, "Ta64": 0.01, "Ta65": 0.74, "Br67": 0.0}, "work_function_eV": 4.23, "dipole_e_Å": 0.54}, {"state": "intermediate 1", "is": "a minimum", "energy_eV": 0.42, "lengths_Å": {"Ta65–Br67": 3.6, "Ta52–Br67": 2.81, "Ta64–Br67": 2.65, "Ta51–Br67": 4.85, "Ta63–Br67": 4.24}, "other_bonds_since_the_reactants": "Ta49–Br67 formed"}, {"state": "saddle 2", "is": "a saddle", "energy_eV": 0.43, "lengths_Å": {"Ta65–Br67": 3.52, "Ta52–Br67": 3.2, "Ta64–Br67": 2.63, "Ta51–Br67": 5.32, "Ta63–Br67": 4.5}, "angles_deg": {"Ta52–Br67–Ta65": 89, "Ta64–Br67–Ta65": 127, "Ta51–Br67–Ta65": 109, "Ta63–Br67–Ta65": 136}, "imaginary_wavenumber_per_cm": 21, "bonded_neighbours_Å": {"Ta51": "10 Ta at 2.73 to 3.33", "Ta52": "10 Ta at 2.73 to 3.32, Br67 3.20", "Ta63": "10 Ta at 2.78 to 3.32", "Ta64": "Br67 2.63, 10 Ta at 2.76 to 3.43", "Ta65": "Ta54 2.58, Ta49 2.60, Ta50 2.74, Ta53 3.22, Br66 2.85", "Br67": "Ta64 2.63, Ta49 2.69, Ta61 3.05, Ta52 3.20"}, "bader_charges_e": {"Ta51": -0.17, "Ta52": -0.03, "Ta63": -0.11, "Ta64": 0.06, "Ta65": 0.02, "Br67": -0.66}, "moments_muB": {"cell": 0.71, "Ta51": -0.01, "Ta52": -0.01, "Ta63": -0.01, "Ta64": 0.0, "Ta65": 0.75, "Br67": 0.01}, "work_function_eV": 4.18, "dipole_e_Å": 0.58, "other_bonds_since_the_reactants": "Ta49–Br67 and Ta61–Br67 formed"}, {"state": "intermediate 2", "is": "a minimum", "energy_eV": 0.43, "lengths_Å": {"Ta65–Br67": 3.49, "Ta52–Br67": 3.44, "Ta64–Br67": 2.65, "Ta51–Br67": 5.58, "Ta63–Br67": 4.65}, "other_bonds_since_the_reactants": "Ta49–Br67 and Ta61–Br67 formed"}, {"state": "saddle 3", "is": "a saddle", "energy_eV": 0.69, "lengths_Å": {"Ta65–Br67": 2.64, "Ta52–Br67": 4.54, "Ta64–Br67": 3.8, "Ta51–Br67": 5.83, "Ta63–Br67": 6.05}, "angles_deg": {"Ta52–Br67–Ta65": 73, "Ta64–Br67–Ta65": 109, "Ta51–Br67–Ta65": 64, "Ta63–Br67–Ta65": 106}, "imaginary_wavenumber_per_cm": 41, "bonded_neighbours_Å": {"Ta51": "10 Ta at 2.73 to 3.31", "Ta52": "10 Ta at 2.73 to 3.33", "Ta63": "10 Ta at 2.78 to 3.33", "Ta64": "10 Ta at 2.77 to 3.27", "Ta65": "Ta49 2.59, Ta54 2.69, Ta50 2.83, Ta53 3.12, Br67 2.64, Br66 2.69", "Br67": "Ta65 2.64, Ta61 2.76, Ta49 2.87"}, "bader_charges_e": {"Ta51": -0.18, "Ta52": -0.12, "Ta63": -0.15, "Ta64": -0.08, "Ta65": 0.24, "Br67": -0.64}, "moments_muB": {"cell": 0.48, "Ta51": 0.0, "Ta52": -0.01, "Ta63": 0.0, "Ta64": 0.0, "Ta65": 0.46, "Br67": 0.03}, "work_function_eV": 4.23, "dipole_e_Å": 0.54, "other_bonds_since_the_reactants": "Ta49–Br67 and Ta61–Br67 formed"}, {"state": "the path's end", "is": "a minimum", "energy_eV": 0.34, "lengths_Å": {"Ta65–Br67": 2.76, "Ta52–Br67": 4.97, "Ta64–Br67": 4.44, "Ta51–Br67": 4.86, "Ta63–Br67": 5.87}, "bonded_neighbours_Å": {"Ta51": "10 Ta at 2.79 to 3.30", "Ta52": "10 Ta at 2.79 to 3.35", "Ta63": "10 Ta at 2.78 to 3.35", "Ta64": "10 Ta at 2.78 to 3.29", "Ta65": "Ta54 2.58, Ta49 2.68, Ta53 2.74, Ta50 3.27, Br67 2.76, Br66 2.88", "Br67": "Ta50 2.72, Ta65 2.76, Ta49 2.82, Ta61 2.83"}, "bader_charges_e": {"Ta51": -0.16, "Ta52": -0.12, "Ta63": -0.14, "Ta64": -0.12, "Ta65": 0.18, "Br67": -0.69}, "moments_muB": {"cell": 0.42, "Ta51": 0.0, "Ta52": 0.0, "Ta63": -0.01, "Ta64": 0.02, "Ta65": 0.47, "Br67": 0.02}, "work_function_eV": 4.22, "dipole_e_Å": 0.55, "other_bonds_since_the_reactants": "Ta49–Br67, Ta50–Br67, Ta57–Br66 and Ta61–Br67 formed, and Ta54–Br66 parted"}, {"state": "the surface after the step", "is": "a minimum", "bonded_neighbours_Å": {"Ta51": "10 Ta at 2.78 to 3.30", "Ta52": "10 Ta at 2.77 to 3.29", "Ta63": "10 Ta at 2.77 to 3.30", "Ta64": "10 Ta at 2.78 to 3.30"}, "bader_charges_e": {"Ta51": -0.13, "Ta52": -0.13, "Ta63": -0.13, "Ta64": -0.13}, "work_function_eV": 4.98, "dipole_e_Å": 0.04}, {"state": "the leaving gas", "is": "a molecule of TaBr₂", "lengths_Å": {"Ta65–Br67": 2.42}, "bonded_neighbours_Å": {"Ta65": "Br66 2.42, Br67 2.42", "Br67": "Ta65 2.42"}, "bader_charges_e": {"Ta65": 1.16, "Br67": -0.58}, "moments_muB": {"molecule": 3.0, "Ta65": 2.98}, "homo_lumo_gap_eV": {"r²SCAN+rVV10": 1.57}}]}, "structures": {"about": "Positions in Å of the reacting groups and the atoms that hold them, with the vacuum along +z. The minima and saddles are r²SCAN+rVV10's. The slab is periodic in its plane, so two bonded atoms may be printed a cell apart.", "the path's start": "Ta49 3.72 5.31 12.78; Ta50 2.87 8.09 12.93; Ta51 1.88 10.80 12.92; Ta52 4.88 2.76 12.96; Ta53 6.59 5.29 12.98; Ta54 5.71 8.14 12.90; Ta57 9.55 5.36 12.90; Ta58 8.65 8.13 12.93; Ta61 0.91 5.38 12.94; Ta63 10.37 10.65 12.93; Ta64 1.84 2.72 12.94; Ta65 4.47 6.73 14.75; Br66 7.30 6.99 15.01; Br67 3.60 1.47 14.91", "saddle 1": "Ta49 3.71 5.30 12.86; Ta50 2.88 8.06 12.92; Ta51 1.92 10.78 12.89; Ta52 4.94 2.66 12.95; Ta53 6.59 5.26 12.97; Ta54 5.73 8.15 12.87; Ta57 9.51 5.37 12.90; Ta58 8.67 8.14 12.92; Ta61 0.86 5.38 12.91; Ta63 10.48 10.68 12.89; Ta64 1.74 2.67 12.94; Ta65 4.50 6.84 14.76; Br66 7.37 6.95 14.98; Br67 3.32 2.84 15.04", "saddle 2": "Ta49 3.79 5.35 12.90; Ta50 2.86 8.10 12.93; Ta51 1.88 10.81 12.91; Ta52 4.81 2.64 12.94; Ta53 6.58 5.30 12.98; Ta54 5.74 8.17 12.86; Ta57 9.54 5.37 12.90; Ta58 8.66 8.14 12.91; Ta61 0.88 5.40 12.95; Ta63 10.45 10.73 12.88; Ta64 1.80 2.56 12.92; Ta65 4.52 6.98 14.79; Br66 7.36 6.98 14.99; Br67 2.70 3.97 14.94", "saddle 3": "Ta49 3.76 5.25 12.89; Ta50 2.95 8.14 12.95; Ta51 1.85 10.79 12.90; Ta52 4.84 2.64 12.91; Ta53 6.59 5.29 12.99; Ta54 5.74 8.17 12.88; Ta57 9.53 5.34 12.90; Ta58 8.62 8.12 12.92; Ta61 0.86 5.36 12.95; Ta63 10.43 10.75 12.89; Ta64 1.91 2.62 12.88; Ta65 4.55 6.76 14.83; Br66 7.22 7.05 15.05; Br67 2.27 5.51 15.32", "the path's end": "Ta49 3.83 5.32 12.91; Ta50 2.89 8.18 12.97; Ta51 1.86 10.79 12.89; Ta52 4.81 2.69 12.90; Ta53 6.61 5.29 12.92; Ta54 5.75 8.19 12.77; Ta57 9.58 5.33 12.94; Ta58 8.60 8.12 13.01; Ta61 0.92 5.33 12.95; Ta63 10.43 10.75 12.90; Ta64 1.93 2.63 12.89; Ta65 5.17 6.69 14.79; Br66 8.02 6.35 15.08; Br67 2.43 6.48 15.05"}, "run_times": ["search for an adatom's site with the learned potential PET-MAD and D3(BJ), 2 runs (67 atoms): 300 to 353 s each on 16 vCPUs (AMD EPYC).", "r²SCAN+rVV10 relaxation, with the learned potential PET-MAD choosing the steps, 4 runs (64 to 67 atoms): 280 to 895 s each on 16 vCPUs (AMD EPYC, AMD EPYC 9755, Intel Xeon 6975P-C).", "r²SCAN+rVV10 single point, with a search for lower electronic states, 4 runs (64 to 67 atoms): 1,119 to 3,240 s each on 16 vCPUs (AMD EPYC, Intel Xeon).", "r²SCAN+rVV10 relaxations of a molecule in the DFT code, from several shapes and spins (3 atoms): 676 s on 8 vCPUs (Intel Xeon).", "search for the step's paths with the learned potential PET-MAD and D3(BJ) (67 atoms): 1,571 s on 16 vCPUs (AMD EPYC).", "starts for a second search with the learned potential PET-MAD and D3(BJ) (67 atoms): 155 s on 8 vCPUs (Intel Xeon).", "searches for saddles and their ends with a learned potential, and not DFT, 6 runs (67 atoms): 25 to 107 s each on one shared H100.", "single points on a second search's paths with the learned potential PET-MAD and D3(BJ) (67 atoms): 43 s on 4 vCPUs (AMD EPYC).", "r²SCAN+rVV10 relaxation, with the learned potential PET-MAD choosing the steps, 6 runs (67 atoms): 751 to 1,542 s each on 32 vCPUs (AMD EPYC, AMD EPYC 9755, Intel Xeon).", "r²SCAN+rVV10 single point, with a search for lower electronic states, 11 runs (67 atoms): 573 to 1,406 s each on 32 vCPUs (AMD EPYC, AMD EPYC 9755, Intel Xeon).", "r²SCAN+rVV10 search for saddles and their ends in the DFT code, with the learned potential PET-MAD choosing the steps, 3 runs (67 atoms): 4,857 to 18,882 s each on 32 vCPUs (AMD EPYC).", "r²SCAN+rVV10 relaxation of a molecule in the DFT code, with the learned potential PET-MAD choosing the steps, 2 runs (3 atoms): 110 to 119 s each on 8 vCPUs (AMD EPYC, Intel Xeon).", "r²SCAN+rVV10 single point of a molecule in the DFT code, with a search for lower electronic states, 2 runs (3 atoms): 47 s each on 8 vCPUs (AMD EPYC).", "rev-vdW-DF2 single point of a molecule in the DFT code, with a search for lower electronic states (3 atoms): 120 s on 8 vCPUs (Intel Xeon).", "RPBE single point of a molecule in the DFT code, with a search for lower electronic states (3 atoms): 18 s on 8 vCPUs (AMD EPYC).", "rev-vdW-DF2 single point, with a search for lower electronic states, 2 runs (67 atoms): 225 to 294 s each on 32 vCPUs (AMD EPYC).", "RPBE single point, with a search for lower electronic states, 2 runs (67 atoms): 218 to 540 s each on 32 vCPUs (AMD EPYC, Intel Xeon).", "rev-vdW-DF2 single points on 5 structures in the DFT code, with a search for lower electronic states (67 atoms): 1,527 s on 32 vCPUs (AMD EPYC).", "RPBE single points on 5 structures in the DFT code, with a search for lower electronic states (67 atoms): 1,656 s on 32 vCPUs (AMD EPYC).", "r²SCAN+rVV10 force constants by finite differences in the DFT code (64 atoms): 1,809 s on 16 vCPUs (AMD EPYC).", "r²SCAN+rVV10 force constants by finite differences in the DFT code, 5 runs (67 atoms): 3,276 to 11,836 s each on 32 vCPUs (AMD EPYC, Intel Xeon).", "r²SCAN+rVV10 force constants by finite differences in the DFT code (3 atoms): 321 s on 8 vCPUs (Intel Xeon).", "search for paths from an adatom's other sides with the learned potential PET-MAD and D3(BJ) (67 atoms): 801 s on 16 vCPUs (AMD EPYC).", "relaxations with a learned potential, and not DFT (67 atoms): 1 s on one shared H100.", "r²SCAN+rVV10 rough relaxation of a proposed saddle across its mode in the DFT code, with the learned potential PET-MAD choosing the steps, 7 runs (67 atoms): 979 to 2,190 s each on 32 vCPUs (AMD EPYC 9755).", "r²SCAN+rVV10 rough relaxation of a proposed minimum in the DFT code, with the learned potential PET-MAD choosing the steps, 5 runs (67 atoms): 992 to 1,377 s each on 32 vCPUs (AMD EPYC 9755)."]}